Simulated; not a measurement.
{"formula": "MoCr3B4", "space_group": "Imm2", "property": "plasma frequency and Fermi velocity", "method": {"name": "r²SCAN", "program": "The DFT code and BoltzTraP2 26.3.1", "known_error": "In our tests on 28 metals, its plasma frequencies missed the measured ones by 13% in the median and were mostly too high, most of all in the magnets Fe and FeSn, at 1.7 and 2.6 times the measured."}, "notes": ["BoltzTraP2 interpolated the bands from 3174 irreducible k-points. The sums over the Fermi surface are at 300 K, without spin–orbit coupling, averaged over magnetic domains. The plasma frequency is Drude's, unscreened. All electrons are taken to have one mean free path λ, which isn't calculated. Correlations that make electrons heavier are left out.", "These are the figures of the magnetic order that is given, and can change much with that order.", "The remaining notes are on the crystal's structure and ground state.", "r²SCAN puts the magnetic metals Cr, Fe and Co too low in energy beside many of their compounds, so one that has been made can seem unstable, most of all where that element is among its competing phases.", "r²SCAN can give a metal moments that are too large, or that the real one lacks, and can choose the wrong order."], "values": {"plasma_frequency_eV": 2.37, "rms_fermi_velocity_1e5_m_per_s": 2.33, "resistivity_times_mean_free_path_1e-16_ohm_m2": 22.5, "lowest_plasma_frequency_eV": 2.24, "highest_plasma_frequency_eV": 2.47, "resistivity_times_mean_free_path_along_best_axis_1e-16_ohm_m2": 20.8, "resistivity_times_mean_free_path_along_worst_axis_1e-16_ohm_m2": 26.1}, "structure": {"cell": {"a": 2.973, "b": 2.986, "c": 16.004}, "sites": [["Mo", "2a", 0, 0, 0], ["Cr", "2a", 0, 0, 0.3934], ["Cr", "2b", 0, 0.5, 0.2533], ["Cr", "2b", 0, 0.5, 0.6485], ["B", "2a", 0, 0, 0.5488], ["B", "2a", 0, 0, 0.8529], ["B", "2b", 0, 0.5, 0.1126], ["B", "2b", 0, 0.5, 0.7903]], "relaxed_in": "r²SCAN", "starting_structure": "a calculated one from the Open Quantum Materials Database"}, "ground_state": {"method": "r²SCAN", "program": "dft", "energy_above_hull_meV_per_atom": 22, "magnetic_order": "antiferromagnetic"}, "notes_on_the_results": {"notes": ["The plasma frequency is 2.47 eV along b, 2.39 along a and 2.24 along c, with a root mean square of 2.37. On their own k-mesh, these sums have 0.35 states per eV and atom at the Fermi level.", "The resistivity times λ is 20.8 × 10⁻¹⁶ Ω m² along b, 21.4 along a and 26.1 along c, with a harmonic mean of 22.5."]}, "run_times": {"this_property": ["r²SCAN single point with band energies, 12 runs (16 atoms, 672 k-points, spin-polarised): from 68 s (bands at 182 k-points) to 92 s (bands at 453 k-points) on 16 vCPUs (AMD EPYC), summing to 16 min.", "BoltzTraP2, band interpolation and Boltzmann transport, 3 runs (16 atoms, 14 bands): from 7 s (182 irreducible k-points) to 12 s (1,159 irreducible k-points) on 4 vCPUs (AMD EPYC), summing to 27 s.", "BoltzTraP2, band interpolation and Boltzmann transport (16 atoms, 14 bands, 3,174 irreducible k-points): 2.0 min on 32 vCPUs (AMD EPYC).", "Together these used 5.3 vCPU-hours."]}}